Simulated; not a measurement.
{"film": "amorphous InGaZnO₄", "defect": "an oxygen vacancy", "method": "Plane-wave PAW DFT in VASP 6.6.1, with the potentials In_d, Ga_d_GW, Zn, O and H, at 450 eV, in a periodic amorphous cell of about 72 metal atoms, made self-consistent at the one k-point (¼, ¼, ¼). Each run begins with a rough one in PBEsol, which in a charged cell gives a BRMIX warning, as it starts from neutral atoms. Every run is a single point at a structure that r²SCAN relaxed in our DFT code, in a cell that a learned potential had quenched. A defect's structure is a minimum from a search about one site. It needn't be the lowest there, nor its charge the stable one. The cell has one defect for about 100 O, and a uniform background cancels any charge. Its O are matched to the perfect film's by the least movement, which also names any vacant site, and a distance from the defect is from the nearest of that site and its H. The O K edge is the absorption of X-rays by one O's 1s electron, in the dipole approximation, as the mean of three polarisations. The cell is made self-consistent, without spin, with a whole 1s electron or half of one taken from that O and from the cell, in the meta-GGA r²SCAN or LAK. With that density held, the empty levels are found at four special k-points. A line's energy is its level, plus the cost in total energy of the whole hole in the same functional, plus one constant for each method, which puts crystalline ZnO's highest peak at 537.6 eV, the median of seven published spectra, which span 1.1 eV. Lines are Gaussians, 1 eV wide at half height, and there are no vibrations or excitations of a second electron. Everything is for 528 to 548 eV. The edge is where the cross-section first reaches 0.25 Mb, the mean energy is weighted by it, and a peak is a maximum that stands out by 3% of the highest. An initial-state shift is the depth of r²SCAN's 1s level with no hole, less the mean in the perfect cell. For that, the levels of the half of the atoms that lie furthest from the defect are aligned with the perfect cell's. The O is the hydroxyl's, or at a vacancy the one within 4 Å whose level the vacancy changes most, up or down. It's compared with the O at the same site of the perfect film. A film's spectrum would be the mean over all its O. The initial-state shifts aren't corrected for the charged defect's periodic images or background. In, Ga and Zn count as bonded to O within 2.65, 2.35 and 2.5 Å, and to H within 2.45, 2.2 and 2.25, and H to O within 1.3.", "film's_making": "The film is modelled by 8 cubic, periodic and stoichiometric cells of 168 atoms, with no surface and no hydrogen of their own. A learned potential cooled each from a melt, at 10 K/ps from 1,900 to 700 K, at no pressure. r²SCAN relaxed the cells to zero pressure, though a cube keeps a shear stress of about 1 GPa, and aged them: it put a vacancy (neutral, and +2) or a proton at each O, or a hydride beside each metal atom, relaxed, undid that and relaxed again, and kept any form that was over 0.04 eV lower with no O–O or metal–metal bond. A wider search can still find lower ones. A sputtered or ALD film isn't made so, and its structure may differ.", "known_errors": "At three sites in r²SCAN with a whole hole, a 3×3×3 mesh in place of the four k-points changed the cross-section by 1% on average, and moved the edge and peaks by at most 0.1 eV, though a faint peak can come or go. No larger cell was tried, and no second code has repeated a spectrum.", "lab_check": "Six measured peaks of crystalline β-Ga₂O₃, In₂O₃ and Mg(OH)₂ were compared with our nearest ones. On the scale that we had fixed beforehand, from the highest peaks of ZnO and MgO, r²SCAN's with a whole hole were 1.0 eV off on average, or 30% of the peaks' spacing, which misses our bar of 15%. That matched different peaks of MgO, so after seeing the spectra we set the scale here on ZnO alone. On it the miss is 0.5 eV (15%) with a whole hole in either functional, which is no fresh test. Half a hole does as well on the oxides, but gives no separate first peak in the hydroxide. The heights weren't checked, and we found no measured spectrum of a film like these or of a defect.", "series": "O K edges: oxygen vacancies in amorphous InGaZnO₄", "cell": {"name": "cell 1, site 98", "atoms_with_no_defect": "In24 Ga24 Zn24 O96", "side_Å": 12.93, "film's_density_g/cm³": 5.84}, "charge": "+2", "metals_about_the_vacant_site_in_the_perfect_film": "In2GaZn", "atoms_within_4_Å_of_the_defect_or_described_below,_by_their_numbers_in_this_cell,_xyz_in_Å": "the vacant site: 0.00 0.00 0.00; O 98: 0.77 -0.04 -1.63; Ga 31: -0.97 0.57 -1.72; O 79: 1.32 -0.13 1.81; In 19: 1.06 1.86 1.15; O 110: -2.30 0.68 -0.42; Zn 50: -2.25 -0.24 1.34; In 4: 1.97 -1.85 0.65; Zn 59: 2.70 0.54 -1.53; O 151: 2.09 2.27 -0.69; O 141: -0.70 2.36 -2.00; O 96: 1.12 -2.91 -0.91; O 118: -1.57 -1.72 2.28; O 156: -0.73 2.99 1.11; In 15: 0.56 -1.70 -2.88; O 131: -1.57 -0.49 -3.09; O 125: 3.38 -0.88 -0.49; Zn 61: -2.33 2.90 -0.09; Ga 41: 1.02 3.05 -1.99; Ga 36: -0.02 -2.15 3.19; O 92: -2.49 1.04 2.77", "about_this_form": ["The film doesn't go back once this defect is undone, so its changes include a lasting rearrangement."], "O": "atom 110", "is": "the most changed O within 4 Å", "neighbours_(and_how_many_O_each_metal_has)": "Ga at 1.86 Å (4 O), Zn at 1.98 Å (4 O), Zn at 2.24 Å (4 O), In at 2.25 Å (5 O)", "from_the_defect_Å": 2.43, "in_the_perfect_film": "Ga at 1.95 Å (4 O), Zn at 2.04 Å (4 O), Zn at 2.07 Å (5 O), In at 2.10 Å (5 O)", "moved_from_there_Å": 0.23, "initial-state_shift_in_r²SCAN_eV": 0.73, "of_which_the_change_from_the_perfect_film_eV": 0.56, "absorption_in_the_perfect_film": {"cross-section_in_Mb_at_every_0.5_eV_from_528_eV": {"r²SCAN, whole hole": "0.00 0.00 0.00 0.00 0.00 0.02 0.07 0.16 0.25 0.35 0.44 0.61 0.83 0.98 1.02 0.95 0.82 0.73 0.65 0.64 0.76 0.88 0.87 0.83 0.89 0.81 0.64 0.49 0.43 0.41 0.40 0.38 0.34 0.29 0.27 0.27 0.27 0.26 0.24 0.25 0.26", "r²SCAN, half a hole": "0.00 0.00 0.00 0.00 0.01 0.04 0.11 0.20 0.29 0.36 0.44 0.56 0.76 0.94 1.01 0.95 0.90 0.79 0.73 0.78 0.87 0.93 0.93 1.08 1.23 1.15 0.91 0.69 0.59 0.54 0.52 0.48 0.40 0.36 0.35 0.34 0.32 0.30 0.29 0.29 0.31", "LAK, whole hole": "0.00 0.00 0.00 0.00 0.00 0.02 0.08 0.17 0.26 0.36 0.48 0.67 0.82 0.90 0.94 0.90 0.80 0.70 0.61 0.62 0.72 0.82 0.83 0.82 0.87 0.79 0.63 0.48 0.41 0.40 0.38 0.37 0.34 0.29 0.27 0.27 0.27 0.25 0.24 0.24 0.26"}, "peaks_in_eV_(and_Mb)": {"r²SCAN, whole hole": "534.9 (1.03), 538.7 (0.90), 540.0 (0.89)", "r²SCAN, half a hole": "534.9 (1.01), 540.1 (1.23)", "LAK, whole hole": "535.0 (0.94), 538.7 (0.84), 540.0 (0.87)"}, "edge_eV": {"r²SCAN, whole hole": 531.98, "r²SCAN, half a hole": 531.75, "LAK, whole hole": 531.94}, "mean_energy_eV": {"r²SCAN, whole hole": 538.54, "r²SCAN, half a hole": 538.86, "LAK, whole hole": 538.51}}, "absorption_with_the_defect": {"cross-section_in_Mb_at_every_0.5_eV_from_528_eV": {"r²SCAN, whole hole": "0.00 0.00 0.00 0.00 0.00 0.00 0.02 0.08 0.24 0.52 0.73 0.83 1.01 1.13 1.16 1.01 0.86 0.77 0.69 0.60 0.55 0.55 0.55 0.56 0.58 0.63 0.65 0.57 0.44 0.39 0.36 0.30 0.31 0.34 0.32 0.29 0.27 0.28 0.28 0.29 0.30", "r²SCAN, half a hole": "0.00 0.00 0.00 0.00 0.00 0.01 0.04 0.13 0.29 0.44 0.58 0.81 1.00 1.13 1.19 1.10 1.05 1.01 0.92 0.80 0.74 0.70 0.66 0.68 0.76 0.83 0.85 0.70 0.58 0.50 0.40 0.39 0.42 0.41 0.37 0.32 0.33 0.33 0.32 0.33 0.34", "LAK, whole hole": "0.00 0.00 0.00 0.00 0.00 0.01 0.03 0.11 0.31 0.62 0.76 0.84 0.99 1.08 1.06 0.93 0.83 0.73 0.64 0.56 0.53 0.52 0.52 0.55 0.58 0.62 0.64 0.55 0.43 0.39 0.35 0.29 0.30 0.32 0.31 0.28 0.27 0.27 0.27 0.28 0.30"}, "peaks_in_eV_(and_Mb)": {"r²SCAN, whole hole": "534.8 (1.17), 540.9 (0.65), 544.5 (0.34)", "r²SCAN, half a hole": "534.9 (1.20), 540.8 (0.86), 544.1 (0.42)", "LAK, whole hole": "534.6 (1.08), 540.9 (0.64), 544.5 (0.32)"}, "edge_eV": {"r²SCAN, whole hole": 532.03, "r²SCAN, half a hole": 531.88, "LAK, whole hole": 531.89}, "mean_energy_eV": {"r²SCAN, whole hole": 538.28, "r²SCAN, half a hole": 538.54, "LAK, whole hole": 538.2}}, "change_from_the_perfect_film_eV": {"edge": {"r²SCAN, whole hole": 0.05, "r²SCAN, half a hole": 0.13, "LAK, whole hole": -0.05}, "mean energy": {"r²SCAN, whole hole": -0.25, "r²SCAN, half a hole": -0.32, "LAK, whole hole": -0.31}}, "run_times": ["r²SCAN ground state, with core levels and field gradients, in VASP, 2 runs (167 to 168 atoms): 577 to 651 s each on 16 vCPUs (AMD EPYC, Intel Xeon).", "r²SCAN single point with a core hole, and its absorption at that density, in VASP, 2 runs (167 to 168 atoms): 2,076 to 3,017 s each on 16 vCPUs (AMD EPYC, Intel Xeon).", "r²SCAN single point with half a core hole, and its absorption at that density, in VASP, 2 runs (167 to 168 atoms): 2,086 to 2,668 s each on 16 vCPUs (AMD EPYC, Intel Xeon).", "LAK single point with a core hole, and its absorption at that density, in VASP, 2 runs (167 to 168 atoms): 1,898 to 3,001 s each on 16 vCPUs (AMD EPYC).", "LAK ground state, with core levels and field gradients, in VASP, 2 runs (167 to 168 atoms): 547 to 595 s each on 16 vCPUs (AMD EPYC)."]}